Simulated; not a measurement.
{"formula": "Hg4Br", "space_group": "C2/m", "property": "electric field gradients and quadrupole couplings", "method": {"name": "r²SCAN+rVV10", "program": "dft", "known_error": "These runs use's own PAW data, which differ from the ground state's."}, "notes": ["The gradients are for atoms at rest. Vzz is the tensor's principal value of largest size. A coupling is the size of eQVzz/h, for the isotope's tabulated quadrupole moment Q (Stone, IAEA, INDC(NDS)-0833, 2021). A site's number counts its element's sites in the structure's order.", "Spin–orbit coupling is left out, which can move the gradients at and beside Hg. In our tests it moved some heavy elements' by next to nothing, and Bi's in Bi₂Se₃ by over half."], "caution": "Some of these results are doubtful; see the notes after them.", "structure": {"cell": {"a": 11.887, "b": 5.256, "c": 4.682, "beta": 112.9}, "sites": [["Hg", "4i", 0.2167, 0, 0.8166], ["Hg", "4i", 0.3895, 0, 0.5365], ["Br", "2a", 0, 0, 0]], "relaxed_in": "r²SCAN+rVV10", "starting_structure": "a calculated one from the Alexandria database"}, "values": {"sites": {"Hg1": {"Vzz_1e21_V_per_m2": 9.78, "asymmetry": 0.87, "Vzz_axis": "at 84° to its shortest bond (to Hg)", "isotope": "201Hg", "quadrupole_coupling_size_MHz": 91.5, "highest_NQR_line_MHz": 51.2}, "Hg2": {"Vzz_1e21_V_per_m2": -23.1, "asymmetry": 0.01, "Vzz_axis": "towards a neighbouring Hg", "isotope": "201Hg", "quadrupole_coupling_size_MHz": 216, "highest_NQR_line_MHz": 108}, "Br": {"Vzz_1e21_V_per_m2": 12.0, "asymmetry": 0.32, "isotope": "79Br", "quadrupole_coupling_size_MHz": 89.2, "highest_NQR_line_MHz": 45.4}}}, "ground_state": {"method": "r²SCAN+rVV10", "program": "dft", "energy_above_hull_meV_per_atom": null, "magnetic_order": "none"}, "notes_on_the_results": {"notes": ["At Br, a coarser mesh of k-points may change the gradient by up to a quarter, or by 0.04 × 10²¹ V/m² where it is small.", "We haven't compared a gradient at Hg1 and Hg2 with measurement, so the known error doesn't cover it.", "Where the asymmetry is near 1, Vzz's sign and axis say little.", "The remaining notes are on the crystal's structure and ground state.", "The crystal's relaxation began in space group P2/c with 10 atoms in the primitive cell, and ended within 0.03 Å of the higher symmetry of space group C2/m.", "We don't give the energy above the hull, which is in doubt."]}, "run_times": {"this_property": ["r²SCAN+rVV10 single point with electric field gradients (5 atoms, 3,072 k-points): 42 s on 16 vCPUs (Intel Xeon).", "r²SCAN+rVV10 single point with electric field gradients on a coarser k-mesh as a check (5 atoms, 1,440 k-points): 70 s on 4 vCPUs (Intel Xeon).", "Together these used 16 vCPU-minutes."]}}